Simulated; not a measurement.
{"formula": "CuCl", "space_group": "F-43m", "property": "the optical frequencies, with the atoms that move in each", "method": {"name": "lattice dynamics at Γ, starting from the crystal as relaxed in vdW-DF-cx", "program": "VASP 6.6.1", "run_in": "vdW-DF-cx", "as_run": ["VASP calculated the vibrations at Γ from displacements in vdW-DF-cx, for the relaxed crystal."], "in_general": "The harmonic frequencies at the zone centre of the primitive cell are calculated in the ground state's own method and magnetic order, for a metal or an insulator. They leave out the longitudinal shift, anharmonicity and the rest of the zone, so they can't show that a crystal is stable. Against 15 or more crystals' measurements, r²SCAN's and HSE06's highest frequency was typically 2 or 3% off, more if soft. Our DFT code gives the force constants, or VASP the forces on displaced atoms, from which our own scripts take them. The scripts impose the crystal's symmetry and the acoustic sum rule, and find the modes."}, "notes": ["VASP calculated the vibrations at Γ from displacements in vdW-DF-cx, for the relaxed crystal."], "values": {"lowest_optical_vibration_at_Γ_in_cm⁻¹": 162, "highest_vibration_at_Γ_without_the_longitudinal_shift_in_cm⁻¹": 162}, "structure": {"cell": {"a": 5.326}, "sites": [["Cu", "4a", 0, 0, 0], ["Cl", "4c", 0.25, 0.25, 0.25]], "relaxed_in": "vdW-DF-cx", "starting_structure": "a measured one from the Crystallography Open Database"}, "notes_on_the_results": {"notes": ["Optical vibrations at Γ in cm⁻¹: 162 (×3). Its kinetic energy is 64% Cl and 36% Cu. In a polar crystal these are the transverse frequencies.", "Each element's frequency in cm⁻¹, if one of its atoms moved in every primitive cell, all in step, with the other atoms held, as a root mean square over sites and directions: Cu 97 and Cl 130. That leaves out the forces between an atom and its own copies, the nearest 3.8 Å away, so an atom that moved alone could be far faster. The root mean square of all the frequencies at Γ, with the three acoustic ones as zero, is 115 cm⁻¹."]}, "run_times": {"this_calculation": ["VASP, vdW-DF-cx forces in one displaced cell for Γ phonons, 2 runs (2 atoms, 1,024 k-points): 39 to 40 s each on 16 vCPUs (AMD EPYC)."]}}